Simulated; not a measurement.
{"formula": "Pu2BrF4", "space_group": "R-3m", "property": "Bader charges", "method": {"name": "r²SCAN+U (U = 1 eV on Pu), with Bader's analysis of the density", "program": "our DFT code", "known_error": "In our tests on over 100 crystals, our DFT code's and VASP's mean charges of an element differed by 0.01 e in the median, and by about 0.3 e at most, in perchlorates, where our DFT code's match a calculation with all the electrons."}, "notes": ["A Bader charge is not an oxidation state: in a salt it's usually smaller, and in an alloy it also counts how the atoms share the space.", "Our own script averages the atoms' charges, and gives any maximum of the density on a bond between two like atoms of a non-metal or metalloid to those atoms.", "Electrons between the atoms, as in an electride, count as an atom's unless the density has a maximum there.", "The values leave out spin–orbit coupling.", "The remaining notes are on the crystal's structure and ground state.", "The ground state's moments on plutonium are the spins alone, without the orbital moments that spin–orbit coupling brings. The real moments on plutonium, and their order, may be quite different, and in many such metals they vanish.", "r²SCAN+U can choose the wrong magnetic order, or give one to a crystal that really has none."], "caution": "The crystal's structure or ground state is in some doubt; see the notes after the results.", "values": {"mean_charges_e": {"Pu": 2.0, "Br": -0.75, "F": -0.82}, "mean_basin_volumes_Å3": {"Pu": 19.6, "Br": 32.6, "F": 12.5}}, "structure": {"cell": {"a": 4.178, "c": 24.152}, "sites": [["Pu", "6c", 0, 0, 0.2371], ["Br", "3a", 0, 0, 0], ["F", "6c", 0, 0, 0.1372], ["F", "6c", 0, 0, 0.4254]], "relaxed_in": "r²SCAN+U (U = 1 eV on Pu)", "starting_structure": "a calculated one from the Alexandria database"}, "ground_state": {"method": "r²SCAN+U", "program": "our DFT code", "energy_above_hull_meV_per_atom": 0, "magnetic_order": "ferromagnetic", "kind_of_order_is_decided_in_this_method": false}, "notes_on_the_results": {"notes": ["The remaining notes are on the crystal's structure and ground state.", "The lowest calculated mixture of competing phases rests on the fitted energy of Pu, with which that metal's compounds can be off by 1 eV for each of its atoms. Alloys and other metal-rich compounds of Pu are left out in r²SCAN+U, and one of them might lower the mixture.", "The magnetic order is undecided, since the lowest states are too close to rank with confidence.", "In its magnetic order, a distortion strains the crystal by up to 0.9% and shifts atoms by up to 0.05 Å, which is averaged out in the structure that is given.", "The crystal comes out as a metal with its U, which suits insulators: a U favours moments, and an order of charges or orbitals that would open a gap can be missed."]}, "run_times": {"this_property": ["Our DFT code, r²SCAN+U single point with Bader charges (7 atoms, 720 k-points, spin-polarised): 43 s on 16 vCPUs (AMD EPYC)."]}}